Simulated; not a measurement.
{"formula": "La3YO6", "space_group": "Ia-3", "property": "point defect", "of": {"defect": "Zr on Y's site"}, "method": {"name": "HSE06 supercell at one k-point, with the atoms relaxed from where r²SCAN left them after a search in PBEsol, and corrected for its size, with r²SCAN's changes of energy in a larger supercell of 160 atoms", "program": "VASP 6.6.1, with our DFT code for the band gap and the permittivities, and pydefect 0.10.1 for the correction", "known_error": "Twenty donors' levels were 0.13 eV from measured ones on average, but the eight deeper than 0.1 eV were 0.3 off and the worst 1.2; those tests had no larger supercell and no relaxation in the hybrid."}, "notes": ["Charges from +1 to −1 were calculated, in a supercell of 80 atoms whose images lie 11.2 Å apart. There, at one mean-value k-point, away from Γ, VASP relaxed nine defect structures with PBEsol, and then, with r²SCAN, the best at each charge that the defect held. A relaxation stops, often at its first step in the second functional, once it is predicted to gain under 4 meV more in the first or 8 meV in the second, and that gain is counted. One that runs out of steps may have up to 50 meV left. The size correction (after Kumagai and Oba) uses a static permittivity of 16.4.", "Only the nearest neighbours are listed, so longer bonds may be left out.", "The remaining notes are on the crystal's structure and ground state.", "The gap in r²SCAN is typically 20 to 30% too narrow, by our tests."], "caution": "Some of these results are doubtful; see the notes after them.", "structure": {"cell": {"a": 11.192}, "sites": [["La", "24d", 0.2815, 0, 0.25], ["Y", "8a", 0, 0, 0], ["O", "48e", 0.0954, 0.1343, 0.6266]], "relaxed_in": "r²SCAN", "starting_structure": "an ordered model of a disordered alloy, made by putting other elements into a structure from the Materials Project or the Crystallography Open Database and relaxing it with the learned potential PET-OMat"}, "values": {"host_band_gap_eV": 4.53, "stable_charges": [1, 0], "further_charges_may_be_stable": true, "transition_levels": [{"charges": "+1/0", "above_valence_band_eV": null, "below_conduction_band_eV": null}]}, "ground_state": {"method": "r²SCAN", "program": "our DFT code", "energy_above_hull_meV_per_atom": 23, "magnetic_order": "none"}, "notes_on_the_results": {"notes": ["VASP then relaxed the perfect cell and two of the defect's structures in HSE06, on the same lattice. The perfect cell's atoms moved by up to 0.01 Å, which gained 0.02 eV, and the defect's structures were given the same moves beforehand. The valence-band top is the perfect cell's highest level, moved by r²SCAN's step from its k-point to the true top. The gap of 4.53 eV is HSE06's by our DFT code on r²SCAN's structure, plus the 0.01 eV by which relaxing widened it at the cell's k-point.", "With r²SCAN, VASP also relaxed the states that are stable or nearly so in a larger supercell, of 160 atoms whose images lie 15.8 Å apart, and corrected them likewise. That changed their energies by −0.02 eV at +1. HSE06 wasn't run in that cell, and its energies at those charges are given the same changes.", "As the Fermi level rises through the gap, the defect's charge goes from +1 to 0. (+1/0) isn't settled: at a charge of 0, the search for a trapped electron found only one that has at most a quarter of its orbital on any one atom, and whose depth this method can't give. It isn't known whether the defect can turn negative.", "Counting from the valence-band top, the study from r²SCAN's energies, in HSE06's gap of 4.52 eV on r²SCAN's structure, has (+1/0) not settled.", "At a charge of +1, it has 6 O at 2.16 Å, where Y had 6 O at 2.33 Å.", "In HSE06 some of the charge is in a band at a charge of 0, so that state is left out.", "The defect's own relaxation in HSE06 gained 0.01 eV at +1.", "Where Zr has a partly filled d or f shell, its levels are less sure, since its starting structures and spins come from semilocal functionals, and a hybrid too can misplace such a shell. Much of the conduction-band bottom lies on La, whose 4f levels r²SCAN misplaces, so the defect's levels are less sure than usual. At a charge of −1 the extra electrons spread widely from each of the search's usual starting structures that settled in PBEsol, whose conduction band lies too low. So three distorted starting structures were relaxed again at a k-point where that band lies 0.46 eV higher. None gave a settled structure with those electrons localised in the gap. A DX centre isn't ruled out.", "These further numbers aren't settled. A state at a charge of 0 isn't counted, since some of the charge is in a band. If it is counted, then by HSE06's own states, at +1 and 0, (+1/0) lies 0.01 eV inside the conduction band. The energy of an electron in a wide orbital depends on the cell. At its one k-point, the perfect crystal's lowest empty level lies 0.32 eV above the conduction-band bottom, and the electron gains up to 0.09 eV by exchange with itself.", "HSE06 often makes so wide a gap too narrow, by a few tenths of an eV or, in the widest, by over 2 eV, so levels may lie further from one edge or both than is given, and one just inside the true gap may be missed.", "The remaining notes are on the crystal's structure and ground state.", "Another structure of this formula, one built by analogy in space group R-3, lies 20 meV per atom below the crystal."]}, "run_times": {"this_property": ["Our DFT code, r²SCAN single point (40 atoms, 3×3×3 k-mesh): 16 s on 4 vCPUs (AMD EPYC).", "Our DFT code, HSE06 single point with band energies (40 atoms, 2×2×2 k-mesh, bands at 1 k-point): 2.9 min on 16 vCPUs (AMD EPYC).", "Our DFT code, r²SCAN single point with band energies (40 atoms, 3×3×3 k-mesh, bands at 4 k-points): 8 s on 16 vCPUs (AMD EPYC).", "Our DFT code, r²SCAN DFPT Γ-point phonons, permittivity and Born charges with their ground state (40 atoms, 3×3×3 k-mesh, further k-points of its own for the field's response): 2.1 min on 16 vCPUs (AMD EPYC).", "pydefect, finite-size charge corrections, 17 runs: 2 to 8 s each on 4 vCPUs, summing to 72 s.", "Its runs, timed or not, include those on the perfect crystal, and the semilocal search for the defect's structures."]}}